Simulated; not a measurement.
{"formula": "Pd7Cu4Ga", "space_group": "P-3m1", "property": "plasma frequency and Fermi velocity", "method": {"name": "r²SCAN", "program": "The DFT code and BoltzTraP2 26.3.1", "known_error": "In our tests on 28 metals, its plasma frequencies missed the measured ones by 13% in the median and were mostly too high, most of all in the magnets Fe and FeSn, at 1.7 and 2.6 times the measured."}, "notes": ["BoltzTraP2 interpolated the bands from 8394 irreducible k-points. The sums over the Fermi surface are at 300 K, without spin–orbit coupling. The plasma frequency is Drude's, unscreened. All electrons are taken to have one mean free path λ, which isn't calculated. Correlations that make electrons heavier are left out."], "values": {"plasma_frequency_eV": 4.63, "rms_fermi_velocity_1e5_m_per_s": 5.71, "resistivity_times_mean_free_path_1e-16_ohm_m2": 14.0, "lowest_plasma_frequency_eV": 4.33, "highest_plasma_frequency_eV": 5.18, "resistivity_times_mean_free_path_along_best_axis_1e-16_ohm_m2": 12.7, "resistivity_times_mean_free_path_along_worst_axis_1e-16_ohm_m2": 14.8}, "structure": {"cell": {"a": 4.269, "c": 10.434}, "sites": [["Pd", "1a", 0, 0, 0], ["Pd", "2c", 0, 0, 0.264], ["Pd", "2d", "1/3", "2/3", 0.1543], ["Pd", "2d", "1/3", "2/3", 0.4225], ["Cu", "2d", "1/3", "2/3", 0.6758], ["Cu", "2d", "1/3", "2/3", 0.9106], ["Ga", "1b", 0, 0, 0.5]], "relaxed_in": "r²SCAN", "starting_structure": "a calculated one from the Alexandria database"}, "ground_state": {"method": "r²SCAN", "program": "dft", "energy_above_hull_meV_per_atom": 41, "magnetic_order": "none"}, "notes_on_the_results": {"notes": ["The plasma frequency is 4.33 eV in the ab plane and 5.18 along c, with a root mean square of 4.63. On their own k-mesh, these sums have 0.34 states per eV and atom at the Fermi level.", "The resistivity times λ is 14.8 × 10⁻¹⁶ Ω m² in the ab plane and 12.7 along c, with a harmonic mean of 14.0."]}, "run_times": {"this_property": ["r²SCAN single point with band energies (12 atoms, 243 k-points, bands at 68 k-points): 15 s on 4 vCPUs (Intel Xeon).", "r²SCAN single point with band energies, 25 runs (12 atoms, 243 k-points): from 12 s (bands at 362 k-points) to 36 s (bands at 699 k-points) on 16 vCPUs, summing to 9.2 min.", "BoltzTraP2, band interpolation and Boltzmann transport, 5 runs (12 atoms, 9 bands): from 10 s (362 irreducible k-points) to 53 s (2,719 irreducible k-points) on 4 vCPUs (Intel Xeon), summing to 1.8 min.", "BoltzTraP2, band interpolation and Boltzmann transport (12 atoms, 9 bands, 8,394 irreducible k-points): 6.0 min on 32 vCPUs (AMD EPYC).", "Together these used 5.8 vCPU-hours."]}}